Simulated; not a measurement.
{"formula": "HfZrTa2Sn2", "space_group": "I4mm", "property": "orbital make-up of the electronic states", "method": {"name": "r²SCAN, with Löwdin's projections of the states", "program": "our DFT code", "known_error": "In our tests on 61 crystals, our DFT code and VASP agreed within 0.05 eV on a centre and 1 point on a share nine times in ten, but another choice of orbitals often changes a share by 10 to 60% of itself, and typically moves a centre by 0.1 eV, or by 0.3 for an early metal's d and 0.7 for a metal's p."}, "notes": ["Our DFT code projects the states on free atoms' orbitals, made orthogonal by Löwdin's method, and our own script averages over energy, so counts and shares are approximate.", "A shell's centre is the mean energy of the middle 80% of its filled states, over all its element's atoms, and its marks are the means around their 10% and 90% points. Its count includes its share of the bonds, so a formally empty shell has one too.", "Energies are from the Fermi level, and states are counted down to −17 eV. A shell may have gaps between its marks, so its centre is a mean and needn't be a level. Weight in a distant band can pull a mark far out, and the centre too.", "Densities of states are of both spins, and are converged to about 5%, except beside narrow peaks and in dips. Those at the Fermi level are averaged over about 0.1 eV, so beside a steep edge they take in its tail.", "The rest of the states lies in shells that aren't named, such as most elements' outer s, or in no orbital, as between the atoms. Most metals' empty p shells aren't projected on, so their neighbours' counts and shares take in part of that weight.", "These states are calculated without spin–orbit coupling, which would split Hf 5d, Sn 5p and Ta 5d."], "values": {"filled_shells": {"Hf 5d": {"electrons_per_atom": 3.1, "centre_eV": -1.91, "lower_mark_eV": -5.7, "upper_mark_eV": -0.4}, "Zr 4d": {"electrons_per_atom": 3.1, "centre_eV": -1.76, "lower_mark_eV": -5.2, "upper_mark_eV": -0.4}, "Ta 5d": {"electrons_per_atom": 4.1, "centre_eV": -1.89, "lower_mark_eV": -4.6, "upper_mark_eV": -0.5}, "Sn 5s": {"electrons_per_atom": 1.3, "centre_eV": -8.24, "lower_mark_eV": -9.4, "upper_mark_eV": -5.3}, "Sn 5p": {"electrons_per_atom": 3.0, "centre_eV": -3.03, "lower_mark_eV": -5.1, "upper_mark_eV": -1.4}}, "states_at_the_fermi_level_per_eV_per_atom": 0.44, "mean_states_per_eV_per_atom_in_ranges_from_the_fermi_level": {"−1.5 to 0 eV": 0.83, "−0.3 to 0 eV": 0.58, "0 to 0.3 eV": 0.35, "0 to 1.5 eV": 0.46}, "shares_at_the_fermi_level_percent": {"Ta 5d": 41, "Zr 4d": 25, "Hf 5d": 21, "Sn 5p": 8, "the rest": 4}, "states_at_the_fermi_level_per_eV_per_atom_of_its_element": {"Hf 5d": 0.55, "Zr 4d": 0.66, "Ta 5d": 0.53, "Sn 5s": 0.004, "Sn 5p": 0.11}}, "structure": {"cell": {"a": 4.052, "c": 15.323}, "sites": [["Hf", "2a", 0, 0, 0], ["Zr", "2a", 0, 0, 0.3396], ["Ta", "4b", 0, 0.5, 0.1685], ["Sn", "2a", 0, 0, 0.5308], ["Sn", "2a", 0, 0, 0.8072]], "relaxed_in": "r²SCAN", "starting_structure": "a calculated one from the Open Quantum Materials Database"}, "ground_state": {"method": "r²SCAN", "program": "our DFT code", "energy_above_hull_meV_per_atom": 18, "magnetic_order": "none"}, "notes_on_the_results": {"notes": ["Within 1.5 eV of the Fermi level the density of states, per eV and atom and averaged over about 0.1 eV, is highest (1.07) at −0.50 eV. It stays above half of that from −1.38 to −0.12 eV. Within 1.5 eV of the Fermi level it is lowest (0.24) at +0.35 eV."]}, "run_times": {"this_property": ["Our DFT code, r²SCAN single point with density of states (6 atoms, 9×9×9 k-mesh, 17×17×17 k-mesh for the density of states): 30 s on 16 vCPUs (AMD EPYC)."]}}